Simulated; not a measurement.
{"property": "adsorption energy beyond DFT", "adsorbate": "AlMe3", "adsorbate_name": "trimethylaluminium", "adsorbate_formula": "C3H9Al", "surface": "bare β-Ga₂O₃(010)", "series": ["Adsorption of the methylaluminium chlorides on bare β-Ga₂O₃(010), changing the number of Cl", "Adsorption of compounds of Al on bare β-Ga₂O₃(010), changing the ligands", "Adsorption of AlMe3 on bare oxides, changing the oxide", "Adsorption of AlMe3 on β-Ga₂O₃(010), changing how the surface is ended"], "definition": "The energy of the slab with one adsorbate, less those of the relaxed clean slab and the free adsorbate, so that a negative one means binding. It has no zero-point, thermal or spin–orbit term.", "slab": "The slab was cut from the bulk crystal, with 6 planes, of which the lowest 2 are held. Its back is bare and relaxed. Its cell has 48 Ga and 72 O, and one adsorbate on one side, which is 0.73 per nm².", "structures": "A value beyond DFT is from single points on r²SCAN+rVV10's lattice and structures, and not at its own minimum. The structure with the adsorbate is the lowest found in which it stays whole, from poses that learned potentials proposed. Its Al is bonded to 1 O of the surface; 1 of its C is bonded to 1 Ga of the surface.", "methods": {"RPA": "Exact exchange and the RPA's correlation on PBEsol's orbitals, with PAW, cutoffs of 570 eV for the orbitals and 200 eV for the response, and the DFT code's own corrections for that cutoff and for the mesh. It takes the whole slab, without spin, in a cell 22 Å high, with the Γ point, and the free adsorbate in a box. rSE adds renormalised single excitations.", "the functionals": "Plane-wave PAW DFT, with a dipole correction and Gaussian smearing of 0.01 eV, extrapolated to none. r²SCAN+rVV10 relaxed the slabs at a cutoff of 570 eV with the Γ point. rev-vdW-DF2, RPBE-D3, HSE06-D3 and ωB97M-V are self-consistent single points on those structures, at 510 eV (570 for ωB97M-V). D3 is the dftd3 library's, with zero damping for RPBE and Becke–Johnson damping for HSE06. The free adsorbate is in a box, at Γ, relaxed from a conformer that the learned potential OrbMol chose. The DFT code's cutoffs are the middle of a smooth edge, and its single points have its search for lower electronic states. The slab's runs have no spin, and that with the adsorbate was tested for a magnetic state."}, "known_errors": {"beyond DFT": "This sort of face and adsorbate is unchecked against measurements. Against 25 measured energies of small molecules on bare MgO, TiO₂ and ZnO, RPA+rSE erred by 0.15 eV (24%) on average, nearly all by binding too strongly, which met our marks; RPA erred by 0.09 eV (15%) on average, which met our marks; r²SCAN+rVV10 erred by 0.12 eV (20%) in the same cases. In 76 adsorptions on covalent faces, mostly weak ones (with a median of 0.4 eV), correcting a cluster to CCSD(T) moved RPA+rSE by 0.03 eV (6%) on average, and the RPA alone lay 0.09 eV (17%) from the result. In tests of convergence alone, a finer mesh or a higher response cutoff moved the RPA by 0.01 eV (1%) on average.", "the functionals": "Against 25 measured energies of small molecules on bare MgO, TiO₂ and ZnO, r²SCAN+rVV10 passed our check. It missed them by 0.12 eV on average (20% of their mean), always binding too strongly, and changes between like cases by 0.08 eV (23%). The other methods' errors in the energies were 9% in rev-vdW-DF2, 17% in RPBE-D3, 24% in HSE06-D3 and 19% in ωB97M-V. None of those adsorbates had Al, so this case counts as unchecked. In 76 adsorptions of molecules on silicon and, less often, its oxide and nitride, mostly weak ones, the mean differences from our values corrected to CCSD(T) were 8% (0.05 eV) for r²SCAN+rVV10, 10% for rev-vdW-DF2, 12% for ωB97M-V, 15% for RPBE-D3 and 17% for HSE06-D3. In 70 random cases, two searches that were at least as thorough as this one differed by over 0.05 eV in five (by up to 1.2 eV, or about 50%), and in a sixth only one of them found a minimum with the molecule whole. So a lower structure is missed in a few per cent or more. In 25 cases, 1.3 to 2 times the area moved the energy by 0.02 eV on average (1%), and 0.19 at most. In 27 cases on nine crystalline faces, a slab half as thick again moved it by 0.01 eV on average (1%) and 0.08 at most, but on rutile TiO₂(110) the thickness moved it by up to 0.3 eV (12%)."}, "notes": ["The energies count from a single molecule, but its vapour can be largely dimers or larger clusters, from which it would bind less strongly.", "The energies here count from a higher, metastable form.", "In r²SCAN+rVV10 the search also met a lower product of a reaction, so the whole adsorbate is at best metastable."], "doubts": ["Some of these results are doubtful; see the notes after them."], "adsorption_energy_eV": {"RPA+rSE": -2.49, "RPA": -2.35, "r²SCAN+rVV10": -2.72, "rev-vdW-DF2": -2.31, "RPBE-D3": -2.09, "HSE06-D3": -2.7, "ωB97M-V": -2.73}, "agreement": "All the methods agree on the sign.", "parts_of_RPA+rSE_eV": {"without_correlation": -1.34, "RPA_correlation": -1.01, "single_excitations": -0.14}, "structure": {"about": "In Å, from the slab's nearest atom, with z along the outward normal.", "cell_ang": [[11.595, 0.0, 0.0], [-2.913, 11.854, 0.0], [0.0, 0.0, 29.0]], "adsorbate": ["Al -0.16 -0.25 1.74", "C -1.48 -1.58 2.33", "H -1.34 -2.52 1.80", "H -2.53 -1.27 2.25", "H -1.32 -1.83 3.39", "C 1.38 0.08 2.88", "H 2.02 -0.80 2.94", "H 1.06 0.30 3.90", "H 2.01 0.90 2.52", "C -1.00 2.03 1.80", "H -0.33 2.53 2.50", "H -1.88 2.66 1.63", "H -1.48 1.17 2.31"], "nearest_atoms_of_the_slab": ["O 0.00 0.00 0.00", "Ga -0.25 1.99 -0.07", "O -3.19 4.20 0.10", "O -2.94 0.00 0.08", "Ga -2.97 -1.73 -0.30", "O 0.11 -3.85 0.04", "O -3.06 -3.58 0.02", "O 2.81 0.02 0.08", "Ga -1.50 -4.39 -0.32", "O -0.03 3.98 -0.07", "Ga -1.60 4.76 -0.29", "O -1.45 2.04 -1.54", "Ga -0.10 -0.98 -1.51", "Ga 2.87 -1.70 -0.33", "O -1.65 -1.95 -1.65", "Ga -3.00 1.06 -1.39"]}, "notes_on_the_results": {"doubts": ["It counts as whole, but has 1 Al–C bond stretched by over 18%, and so has gone part of the way to a reaction."]}, "run_times": ["the RPA on PBEsol's orbitals, in the DFT code, 2 runs (120 to 133 atoms): 61 to 74 s each on one H200.", "the RPA on PBEsol's orbitals, for the free adsorbate, in the DFT code (13 atoms): 27 s on one H100."]}